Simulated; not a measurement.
{"formula": "SrCuScSe3", "space_group": "Cmcm", "property": "orbital make-up of the electronic states", "method": {"name": "r²SCAN, with Löwdin's projections of the states", "program": "our DFT code", "known_error": "In our tests on 61 crystals, our DFT code and VASP agreed within 0.05 eV on a centre and 1 point on a share nine times in ten, but another choice of orbitals often changes a share by 10 to 60% of itself, and typically moves a centre by 0.1 eV, or by 0.3 for an early metal's d and 0.7 for a metal's p."}, "notes": ["Our DFT code projects the states on free atoms' orbitals, made orthogonal by Löwdin's method, and our own script averages over energy, so counts and shares are approximate.", "A shell's centre is the mean energy of the middle 80% of its filled states, over all its element's atoms, and its marks are the means around their 10% and 90% points. Its count includes its share of the bonds, so a formally empty shell has one too.", "Energies are from the valence-band top, and states are counted down to −12 eV, or −17 for Sc 3d and Se 4p. A shell may have gaps between its marks, so its centre is a mean and needn't be a level. Weight in a distant band can pull a mark far out, and the centre too.", "The shares of the highest filled and the lowest empty state are means over any states that are degenerate with them. Those within 0.3 eV can differ, since a flatter band nearby can outweigh that state.", "The rest of the states lies in shells that aren't named, such as most elements' outer s, or in no orbital, as between the atoms. Most metals' empty p shells aren't projected on, so their neighbours' counts and shares take in part of that weight.", "The empty d shell of Sr is projected on for the shares, and not for the counts.", "The d shells of Sr and Sc are wide enough to take in part of the neighbours' states, so their weight in the filled states can be too high.", "These states are calculated without spin–orbit coupling, which would split Se 4p.", "The remaining notes are on the crystal's structure and ground state.", "r²SCAN puts Cu's and Ag's filled d levels too high, so such a compound's gap is typically 0.6 to 1.1 eV too narrow, and can close."], "values": {"filled_shells": {"Cu 3d": {"electrons_per_atom": 9.7, "centre_eV": -2.2, "lower_mark_eV": -3.7, "upper_mark_eV": -0.9}, "Sc 3d": {"electrons_per_atom": 1.7, "centre_eV": null, "lower_mark_eV": null, "upper_mark_eV": -1.1}, "Se 4p": {"electrons_per_atom": 5.0, "centre_eV": -3.09, "lower_mark_eV": -4.8, "upper_mark_eV": -1.0}}, "shares_within_0.3_eV_of_the_valence_band_top_percent": {"Se 4p": 62, "Cu 3d": 32, "Sc 3d": 2, "Sr 4d": 2, "the rest": 2}, "shares_within_0.3_eV_of_the_conduction_band_bottom_percent": {"Sc 3d": 69, "Sr 4d": 16, "Se 4p": 6, "Cu 3d": 3, "the rest": 6}, "shares_of_the_highest_filled_state_percent": {"Se 4p": 68, "Cu 3d": 31, "Sr 4d": 1, "the rest": 1}, "shares_of_the_lowest_empty_state_percent": {"Sc 3d": 64, "Sr 4d": 20, "Cu 3d": 5, "Se 4p": 4, "the rest": 7}}, "structure": {"cell": {"a": 3.987, "b": 13.435, "c": 10.186}, "sites": [["Sr", "4c", 0, 0.2484, 0.25], ["Cu", "4c", 0, 0.5296, 0.25], ["Sc", "4a", 0, 0, 0], ["Se", "4c", 0, 0.9249, 0.25], ["Se", "8f", 0, 0.3659, 0.5572]], "relaxed_in": "r²SCAN", "starting_structure": "a calculated one from the Open Quantum Materials Database"}, "ground_state": {"method": "r²SCAN", "program": "our DFT code", "energy_above_hull_meV_per_atom": 0, "magnetic_order": "none"}, "notes_on_the_results": {"notes": ["Part of Sc 3d lies far down, among the s bands, which pull its lower mark down to −8.6 eV, and can pull its centre too, which comes out at −2.97 eV, so neither is given as a value.", "The remaining notes are on the crystal's structure and ground state.", "The crystal's relaxation began in space group Pnma with 24 atoms in the primitive cell, and ended within 0.03 Å of the higher symmetry of space group Cmcm."]}, "run_times": {"this_property": ["Our DFT code, r²SCAN single point with density of states, 2 runs (12 atoms, 192 k-points, 1,350-point k-mesh for the density of states): 28 to 29 s each on 16 vCPUs (AMD EPYC).", "Of these, the runs added for the analysis of the shells (methods run: r²SCAN) used 7.5 vCPU-minutes.", "Of these, the runs added for the analysis of the band edges (methods run: r²SCAN) used 7.7 vCPU-minutes.", "A calculation may also rest on runs that weren't added for it."]}}